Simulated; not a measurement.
{"formula": "Cs2PbMnBr6", "space_group": "P-3m1", "property": "refractive index and optical absorption", "method": {"name": "r²SCAN+U+rVV10 by independent particles, moved to HSE06's gap, without excitons, local fields, phonons or spin–orbit coupling", "program": "dft", "known_error": "We have no test on magnets, and in our tests on 54 other crystals with direct gaps over 1.2 eV, it missed the refractive index measured below the gap by 3% on average."}, "notes": ["In a magnet one shift for all transitions is crude, and those within an ion's own shell, which colour many such crystals, are missing. If p, d or f levels of Pb form a band edge, spin–orbit coupling mixes them, which can brighten a weak or forbidden transition, though not one that parity forbids, and can shrink the spread between polarisations.", "Spin–orbit coupling, which is left out, narrows the band gap by an estimated 0.65 eV, and may move the onsets by as much.", "The onsets share the error of HSE06's gap. In our tests on 44 magnetic insulators of 3d metals, HSE06 missed the measured gap, mostly an edge of absorption, by 0.7 eV on average, and was usually too wide.", "The remaining notes are on the crystal's structure and ground state.", "In our tests on five chlorides and bromides, the gap in r²SCAN with a U was up to 1.5 eV too narrow.", "With spin–orbit coupling a gap in r²SCAN+U+rVV10 is usually too narrow, so it needn't be nearer the real one than the gap without.", "r²SCAN+U+rVV10 can choose the wrong magnetic order, or give one to a crystal that really has none."], "caution": "Some of these results are doubtful; see the notes after them.", "values": {"refractive_index_at_long_wavelengths": 1.89, "electronic_permittivity": 3.58, "refractive_index_at_589_nm": 1.95, "refractive_index_at_589_nm_by_polarisation": {"across c": 1.93, "along c": 1.99}, "birefringence_at_long_wavelengths": 0.056, "birefringence_at_589_nm": 0.062, "abbe_number": 23, "onset_of_direct_absorption_at_1_per_μm_eV": 4.63, "onset_above_band_gap_eV": 0.37, "onset_of_direct_absorption_at_10_per_μm_eV": 4.74, "direct_absorption_at_589_nm_per_μm": 0, "efficiency_of_an_ideal_solar_cell_0.5_μm_thick_by_direct_absorption_percent": 0.0}, "structure": {"cell": {"a": 7.679, "c": 7.043}, "sites": [["Cs", "2d", "1/3", "2/3", 0.2754], ["Pb", "1a", 0, 0, 0], ["Mn", "1b", 0, 0, 0.5], ["Br", "6i", 0.1682, 0.8318, 0.72]], "relaxed_in": "r²SCAN+U+rVV10 (U = 1.7 eV on Mn)", "starting_structure": "a calculated one from the Alexandria database"}, "ground_state": {"method": "r²SCAN+U+rVV10", "program": "dft", "energy_above_hull_meV_per_atom": 36, "magnetic_order": "antiferromagnetic"}, "notes_on_the_results": {"notes": ["Every transition is moved up by 0.60 eV, which makes the least direct gap 4.43 eV, as in HSE06. The band gap in HSE06 is 4.26 eV, and without phonons nothing is absorbed between the two.", "The transition across r²SCAN+U+rVV10's least direct gap is forbidden or nearly so: its Kane energy 2|p|²/m is under 0.01 eV. The first transition at that point whose mean Kane energy is 1 eV or more lies 0.61 eV higher.", "Some polarisation reaches 1 per μm at 4.54 eV, and at 4.65 eV all of them do, a spread of 0.12 eV. By axis, it is first reached at 4.63 eV across c and 4.64 eV along c. In between, the strongest absorption falls back to 1.1 per μm, at 4.62 eV.", "Up to 11 eV, the mean ε₂, smoothed by 0.1 eV, has peaks of 8.5 at 6.1 eV and 3.7 at 8.7 eV.", "The order of its spins splits polarisations that the given structure makes alike, so the spread of the onsets is unsure, and the birefringence may owe something to that order.", "The remaining notes are on the crystal's structure and ground state.", "The spins lie 7.0 Å or more apart and hardly couple, so they would be paramagnetic at all but the lowest temperatures."]}, "run_times": {"this_property": ["HSE06 single point with band energies (20 atoms, 12 k-points, bands at 6 k-points, spin-polarised): 72 s on 32 vCPUs (Intel Xeon).", "PBEsol+U single point (20 atoms, 4 k-points, spin-polarised): 10 s on 4 vCPUs (Intel Xeon).", "HSE06 single point (20 atoms, 12 k-points, spin-polarised): 25 s on 32 vCPUs (Intel Xeon).", "r²SCAN+U+rVV10 single point with independent-particle optics (20 atoms, 72 k-points, 221 bands, k·p interpolation between the k-points, spin-polarised): 89 s on 16 vCPUs (AMD EPYC).", "r²SCAN+U+rVV10 single point with independent-particle optics (20 atoms, 72 k-points, 1 k-point for the optics, 67 empty bands, spin-polarised): 44 s on 16 vCPUs (AMD EPYC).", "Together these used 88 vCPU-minutes."]}}